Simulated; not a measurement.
{"formula": "LaRh2SnGe", "space_group": "P4/nmm", "property": "surface energy and work function", "of": {"face": "(1 0 1)", "termination": "La, with RhSn at 0.96 Å beneath it as cut"}, "method": {"name": "r²SCAN on a slab", "program": "dft", "known_error": "In our r²SCAN tests, work functions were 0.2 eV too low on average and up to 0.7 (37 faces of 16 crystals), and five elements' mean surface energies within 21% of measurement; compounds' are untested."}, "notes": ["The surface stress is rough: in our test on one face of a metal, it went from 0.8 to 1.9 N/m with the mesh and the thickness.", "The cut parts a slightly buckled plane of atoms, and a face that ends in the whole plane can have very different values.", "The cut breaks 12.1 La–Rh (3.29 to 3.34 Å), 12.1 La–Sn (3.51 Å), 8.0 La–Ge (3.32 Å), 4.0 Rh–Ge (2.51 Å), 4.0 Rh–Rh (3.07 Å), 4.0 Rh–Sn (2.69 Å) and 4.0 Sn–Sn (3.07 Å) bonds per nm², for the two new faces together.", "The slab is bare and stoichiometric. A learned potential (PET-OMat) chose its cut and starting positions, from which r²SCAN relaxed it. A reconstruction may have been missed, and no other thickness was tried.", "The values leave out spin–orbit coupling."], "values": {"surface_energy_J_per_m2": 1.14, "work_function_eV": 3.32, "tensile_surface_stress_averaged_over_directions_N_per_m": 1.7, "outer_atoms_move_out_from_slab_middle_A": {"La": -0.45}}, "structure": {"origin_choice": 2, "cell": {"a": 4.346, "c": 10.586}, "sites": [["La", "2c", 0.25, 0.25, 0.2391], ["Rh", "2a", 0.75, 0.25, 0], ["Rh", "2c", 0.25, 0.25, 0.6502], ["Sn", "2b", 0.75, 0.25, 0.5], ["Ge", "2c", 0.25, 0.25, 0.8804]], "relaxed_in": "r²SCAN", "starting_structure": "a guess, made by putting other elements into another crystal's structure, and relaxing or resizing it with learned potentials", "slab": {"atoms": 30, "thickness_A": 12.1, "surface_cell": {"a": 4.35, "b": 11.44, "gamma": 90.0}}}, "ground_state": {"method": "r²SCAN", "program": "dft", "energy_above_hull_meV_per_atom": 0, "magnetic_order": "none"}, "run_times": {"this_property": ["The learned potential PET-OMat, first guess at the structure, which DFT may not use (10 atoms): 7 s on 4 vCPUs (AMD EPYC).", "The learned potential PET-OMat, screening and relaxations of candidate slabs, 3 runs (at most 112 atoms): from 23 s (1 face) to 3.5 min (13 faces) on 16 vCPUs, summing to 5.0 min.", "r²SCAN relaxation in a fixed cell, 4 runs (cell with vacuum): from 12 s (10 atoms, 81 k-points, 5 steps) to 75 s (30 atoms, 36 k-points, 5 steps) on 16 vCPUs (Intel Xeon), summing to 3.7 min.", "r²SCAN single point, 7 runs: from 16 s (10 atoms, 1,183 k-points) to 1.8 min (20 atoms, 637 k-points) on 16 vCPUs (Intel Xeon), summing to 6.4 min.", "r²SCAN single point (10 atoms, 169 k-points, cell with vacuum): 41 s on 4 vCPUs (Intel Xeon).", "Together these used 4.1 vCPU-hours.", "These runs were for 4 cuts of its faces together."]}}